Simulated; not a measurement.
{"formula": "Pd8Cu2Ga", "space_group": "C2/m", "property": "optical response and colour of a metal", "method": {"name": "r²SCAN", "program": "dft", "known_error": "In our tests on 21 metals, its reflectance near 633 nm missed the measured one by 4 percentage points in the median, but by 19 to 28 in copper, TiN and AuAl₂, and in an earlier test by 38 in VN."}, "notes": ["The spectrum is that of independent particles, without local fields or spin–orbit coupling. The free electrons' damping isn't calculated, but taken as 0.1 eV. The transitions between bands are smeared by 0.1 eV, and their lifetimes, which would smooth peaks and dips, are left out.", "A reflectance is a flat surface's at normal incidence, and the colour is that of its mirror reflection in daylight. They and ε are means over polarisations. The film is free-standing and has that mean ε, and the sunlight is AM1.5G. The sphere is far smaller than the wavelength, and a value for a range is a mean over photon energy.", "The lowest plasmon is taken as the first energy at which ε₁ rises through zero with an ε₂ under 2, or under 5 if that zero is sharp."], "values": {"unscreened_plasma_energy_of_free_electrons_eV": 4.09, "least_unscreened_plasma_energy_over_polarisations_eV": 3.56, "polarisation_of_plasmon_and_onset": "in the direction in which the crystal conducts best", "lowest_plasmon_eV": null, "interband_onset_eV": null, "reflectance_percent": {"450 nm": 58, "550 nm": 63, "633 nm": 66, "650 nm": 66}, "permittivity_at_633_nm": {"ε1": -11, "ε2": 20}, "interband_ε2": {"0.5 eV": 85, "0.75 eV": 64, "1 eV": 51, "1.25 eV": 39, "1.5 eV": 30, "2 eV": 19, "3 eV": 11, "5 eV": 5.6}, "plasmonic_quality_−ε1/ε2_at_633_nm": 0.54, "colour_CIELAB": {"L*": 83, "a*": 1, "b*": 4, "C*": 4}, "sunlight_absorbed_by_an_opaque_piece_percent": 32, "daylight_through_a_10_nm_film_percent": 24, "width_of_hyperbolic_range_eV": 0.0, "absorption_of_a_small_sphere_in_water_um2_per_um3": {"400 to 700 nm": 17, "700 to 1350 nm": 3.8}, "mean_interband_ε2_from_800_to_2500_nm": 52}, "structure": {"cell": {"a": 13.682, "b": 3.916, "c": 6.098, "beta": 106.48}, "sites": [["Pd", "4i", 0.0956, 0, 0.4543], ["Pd", "4i", 0.18, 0, 0.9155], ["Pd", "4i", 0.3586, 0, 0.8066], ["Pd", "4i", 0.4543, 0, 0.2679], ["Cu", "4i", 0.274, 0, 0.363], ["Ga", "2a", 0, 0, 0]], "relaxed_in": "r²SCAN", "starting_structure": "a calculated one from the Alexandria database"}, "ground_state": {"method": "r²SCAN", "program": "dft", "energy_above_hull_meV_per_atom": 25, "magnetic_order": "none"}, "notes_on_the_results": {"notes": ["The free electrons' plasma energy is 4.09 eV (4.7 at 52° from c, 3.9 along b and 3.6 at 35° from a). The plasmon is given for light polarised in the direction in which the crystal conducts best. That polarisation's ε₁ first rises through zero at 7.36 eV, but with an ε₂ of 2.6 that is too damped to count as a plasmon. With such a loss a zero counts only if its width is under a fifth of its energy, and this one's width is 3.52 eV. That polarisation has no plasmon up to 24 eV.", "For light polarised in the direction in which the crystal conducts best, the ε₂ of the transitions between bands is already over 1 at 0.3 eV, the lowest energy that is looked at, so no onset is given.", "At 633 nm, depending on the polarisation, the reflectance runs from 64 to 69%, a contrast of 4 points by the unrounded values.", "The absorption of a small sphere of it in water has no strong, clear peak between 0.5 and 5 eV, but rises to 85 μm² per μm³ by 5 eV. The sphere's plasmon needs ε₁ near −3.5 and a small ε₂.", "From 7.36 eV to 7.43 eV, ε₁ is negative for one polarisation and positive for another. But to count as hyperbolic it has to be larger in size than ε₂ in both, and no such range is 0.05 eV wide. Within that stretch it comes nearest at 7.40 eV, where ε is −0.05 + 2.6i along b and 0.06 + 2.6i at 43° from c."]}, "run_times": {"this_property": ["r²SCAN single point with independent-particle optics (11 atoms, 432 k-points, 188 bands, k·p interpolation between the k-points): 49 s on 16 vCPUs (AMD EPYC)."]}}